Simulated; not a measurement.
{"formula": "LiTl2AlF6", "space_group": "Fm-3m", "property": "refractive index and optical absorption", "method": {"name": "r²SCAN by independent particles, moved to HSE06's gap, without excitons, local fields, phonons or spin–orbit coupling", "program": "dft", "known_error": "In our tests on 54 crystals with direct gaps over 1.2 eV, it missed the refractive index measured below the gap by 3% on average, while Abbe numbers were about a quarter too high, and absorption near the edge was often only half the measured."}, "notes": ["The onsets share the error of HSE06's gap. In our tests on ten halides of Tl or Pb, HSE06 without spin–orbit coupling missed the measured gap by 0.3 eV on average, either way.", "In our tests on five halides of Tl or Pb, HSE06's gap with the coupling was 0.4 to 1.0 eV narrower than the measured one.", "The remaining notes are on the crystal's structure and ground state.", "Without spin–orbit coupling, the gap in r²SCAN of a halide of Tl or Pb is typically about 10% too narrow.", "With spin–orbit coupling a gap in r²SCAN is usually too narrow, so it needn't be nearer the real one than the gap without."], "caution": "Some of these results are doubtful; see the notes after them.", "structure": {"cell": {"a": 8.141}, "sites": [["Li", "4a", 0, 0, 0], ["Tl", "8c", 0.25, 0.25, 0.25], ["Al", "4b", 0.5, 0.5, 0.5], ["F", "24e", 0.2745, 0, 0]], "relaxed_in": "r²SCAN", "starting_structure": "a calculated one from the Alexandria database"}, "values": {"refractive_index_at_long_wavelengths": 1.75, "electronic_permittivity": 3.08, "refractive_index_at_589_nm": 1.78, "abbe_number": 35, "onset_of_direct_absorption_at_1_per_μm_eV": 5.51, "onset_above_band_gap_eV": 0.0, "onset_of_direct_absorption_at_10_per_μm_eV": 5.61, "direct_absorption_at_589_nm_per_μm": 0, "efficiency_of_an_ideal_solar_cell_0.5_μm_thick_by_direct_absorption_percent": 0.0}, "ground_state": {"method": "r²SCAN", "program": "dft", "energy_above_hull_meV_per_atom": 21, "magnetic_order": "none"}, "notes_on_the_results": {"notes": ["Every transition is moved up by 0.64 eV, which makes the least direct gap 5.51 eV, as in HSE06. That is also its band gap.", "The transition across r²SCAN's least direct gap, at X, is allowed: its Kane energy 2|p|²/m is 4.92 eV, as a mean over polarisations.", "Up to 13 eV, the mean ε₂, smoothed by 0.1 eV, has peaks of 3.9 at 7.0 eV, 3.2 at 8.1 eV, 6.6 at 9.3 eV and 1.4 at 12.3 eV.", "Spin–orbit coupling, which is left out, narrows the least direct gap by 0.22 eV, and may move the onsets by as much.", "The remaining notes are on the crystal's structure and ground state.", "The crystal lies 21 meV per atom above another structure of this formula, one from our own calculations in space group R-3m."]}, "run_times": {"this_property": ["HSE06 single point (10 atoms, 4×4×4 k-mesh): 15 s on 16 vCPUs (Intel Xeon).", "r²SCAN single point with independent-particle optics (10 atoms, 5×5×5 k-mesh, 67 bands, k·p interpolation between the k-points): 21 s on 4 vCPUs (Intel Xeon).", "r²SCAN single point with independent-particle optics (10 atoms, 5×5×5 k-mesh, 1 k-point for the optics, 20 empty bands): 6 s on 4 vCPUs (Intel Xeon).", "Together these used 5.8 vCPU-minutes."]}}